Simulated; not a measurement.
{"formula": "PdAu5Zn4", "space_group": "P4/mmm", "property": "electric field gradients and quadrupole couplings", "method": {"name": "r²SCAN", "program": "dft", "known_error": "In our tests on 74 crystals, 83 quadrupole couplings of various elements lay typically 10% from the measured ones, and within 25% four times in five, though small ones can be far off."}, "notes": ["Spin–orbit coupling is left out, which can move the gradients at and beside Au. In our tests it moved some heavy elements' by next to nothing, and Bi's in Bi₂Se₃ by over half."], "caution": "Some of these results are doubtful; see the notes after them.", "structure": {"cell": {"a": 3.152, "c": 15.802}, "sites": [["Pd", "1a", 0, 0, 0], ["Au", "1d", 0.5, 0.5, 0.5], ["Au", "2h", 0.5, 0.5, 0.1076], ["Au", "2h", 0.5, 0.5, 0.3019], ["Zn", "2g", 0, 0, 0.1999], ["Zn", "2g", 0, 0, 0.4009]], "relaxed_in": "r²SCAN", "starting_structure": "a calculated one from the Alexandria database"}, "values": {"sites": null}, "ground_state": {"method": "r²SCAN", "program": "dft", "energy_above_hull_meV_per_atom": 56, "magnetic_order": "none"}, "notes_on_the_results": {"notes": ["The gradients are for atoms at rest. Vzz is the tensor's principal value of largest size, in 10²¹ V/m², and η its asymmetry. C_Q is the size of eQVzz/h, for ¹⁹⁷Au, which has spin 3/2 and Q = +547 mb (Stone, IAEA, INDC(NDS)-0833, 2021). A site's number counts its element's sites in the structure's order. None is given as a value, since a gradient at Au didn't settle.", "The gradient at Au1 didn't settle, since its Vzz of about −0.26 changes by 0.51 on a coarser mesh of k-points.", "At Au2, Vzz = −0.98 along c and η = 0, so ¹⁹⁷Au has C_Q = 13.0 MHz and its NQR line at 6.50 MHz. A coarser mesh of k-points changes it by 17%.", "The gradient at Au3 didn't settle, since its Vzz of about −2.26 changes by 0.62 on a coarser mesh of k-points.", "By Löwdin's projections, Au2's d orbitals hold 9.77 electrons, and dxy + dx²−y² − (dxz + dyz)/2 − dz² is 0.00, with z along the axis of Vzz. These counts move charge from anions to cations, so they compare only between sites with like neighbours, and to about 0.03 electron. A positive imbalance makes Vzz more positive, but uneven p orbitals, which aren't counted, often outweigh it.", "Vzz at other sites: Pd +1.82, Zn1 −0.11, Zn2 +0.07. Vzz at Zn is unsure, since it changes much with the k-points.", "At another element's site that isn't called unsure, a coarser mesh of k-points may change the gradient by up to a quarter, or by 0.04 × 10²¹ V/m² where it is small."]}, "run_times": {"this_property": ["r²SCAN single point with electric field gradients (10 atoms, 2,592 k-points, 800 eV cutoff): 58 s on 16 vCPUs (AMD EPYC).", "r²SCAN single point with electric field gradients (10 atoms, 1,176 k-points, 800 eV cutoff): 3.0 min on 4 vCPUs (Intel Xeon).", "r²SCAN single point (10 atoms, 576 k-points): 57 s on 4 vCPUs (Intel Xeon).", "Together these used 31 vCPU-minutes."]}}